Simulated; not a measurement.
{"formula": "SnMo6Se8", "space_group": "R-3", "property": "orbital make-up of the electronic states", "method": {"name": "r²SCAN, with Löwdin's projections of the states", "program": "our DFT code", "known_error": "In our tests on 61 crystals, our DFT code and VASP agreed within 0.05 eV on a centre and 1 point on a share nine times in ten, but another choice of orbitals often changes a share by 10 to 60% of itself, and typically moves a centre by 0.1 eV, or by 0.3 for an early metal's d and 0.7 for a metal's p."}, "notes": ["Our DFT code projects the states on free atoms' orbitals, made orthogonal by Löwdin's method, and our own script averages over energy, so counts and shares are approximate.", "A shell's centre is the mean energy of the middle 80% of its filled states, over all its element's atoms, and its marks are the means around their 10% and 90% points. Its count includes its share of the bonds, so a formally empty shell has one too.", "Energies are from the Fermi level, and states are counted down to −17 eV. A shell may have gaps between its marks, so its centre is a mean and needn't be a level. Weight in a distant band can pull a mark far out, and the centre too.", "Densities of states are of both spins, and are converged to about 5%, except beside narrow peaks and in dips. Those at the Fermi level are averaged over about 0.1 eV, so beside a steep edge they take in its tail.", "The rest of the states lies in shells that aren't named, such as most elements' outer s, or in no orbital, as between the atoms. Most metals' empty p shells aren't projected on, so their neighbours' counts and shares take in part of that weight.", "These states are calculated without spin–orbit coupling, which would split Se 4p and Sn 5p."], "structure": {"cell": {"a": 9.626, "c": 11.942}, "sites": [["Sn", "3a", 0, 0, 0], ["Mo", "18f", 0.0144, 0.1664, 0.4074], ["Se", "6c", 0, 0, 0.2406], ["Se", "18f", 0.0031, 0.3725, 0.2512]], "relaxed_in": "r²SCAN", "starting_structure": "a calculated one from the Materials Project"}, "values": {"filled_shells": {"Sn 5s": {"electrons_per_atom": 1.9, "centre_eV": -6.31, "lower_mark_eV": -8.5, "upper_mark_eV": -1.8}, "Sn 5p": {"electrons_per_atom": 1.6, "centre_eV": null, "lower_mark_eV": null, "upper_mark_eV": -0.9}, "Mo 4d": {"electrons_per_atom": 5.2, "centre_eV": -2.4, "lower_mark_eV": -6.0, "upper_mark_eV": -0.5}, "Se 4p": {"electrons_per_atom": 4.4, "centre_eV": -3.33, "lower_mark_eV": -5.4, "upper_mark_eV": -1.2}}, "states_at_the_fermi_level_per_eV_per_atom": 0.45, "mean_states_per_eV_per_atom_in_ranges_from_the_fermi_level": {"−1.5 to 0 eV": 0.77, "−0.3 to 0 eV": 0.47, "0 to 0.3 eV": 0.44, "0 to 1.5 eV": 0.21}, "shares_at_the_fermi_level_percent": {"Mo 4d": 61, "Se 4p": 31, "Sn 5p": 3, "the rest": 4}, "states_at_the_fermi_level_per_eV_per_atom_of_its_element": {"Sn 5s": 0.019, "Sn 5p": 0.2, "Mo 4d": 0.69, "Se 4p": 0.26}}, "ground_state": {"method": "r²SCAN", "program": "our DFT code", "energy_above_hull_meV_per_atom": 28, "magnetic_order": "none"}, "notes_on_the_results": {"notes": ["Part of Sn 5p lies far down, among the s bands, which pull its lower mark down to −12.4 eV, and can pull its centre too, which comes out at −4.55 eV, so neither is given as a value.", "Within 1.5 eV of the Fermi level the density of states, per eV and atom and averaged over about 0.1 eV, is highest (1.19) at −0.85 eV. Unaveraged, it is under 0.002, as in a gap or a very light band, from about +0.28 to +1.13 eV.", "The remaining notes are on the crystal's structure and ground state.", "The ground state's Fermi level lies about 0.3 eV below a gap of about 0.9 eV, with 2 holes between them for every 15 atoms."]}, "run_times": {"this_property": ["Our DFT code, r²SCAN single point with density of states (15 atoms, 5×5×5 k-mesh, 10×10×10 k-mesh for the density of states): 40 s on 16 vCPUs (AMD EPYC)."]}}